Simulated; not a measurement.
{"formula": "NbP", "space_group": "I4_1md", "property": "dilute substitutional solute", "of": {"solute": "Ru"}, "method": {"name": "r²SCAN supercell, relaxed in a fixed cell and corrected for its strain", "program": "dft", "known_error": "In pure non-magnetic metals, plain r²SCAN missed 22 measured heats of solution by 0.13 eV on average and up to 0.5, 32 changes of volume by 0.6 Å³ and up to 3.8, with transition metals' the worst, and 18 bindings with a vacancy by 0.07 eV and up to 0.2, and all three heats at saturation were 0.3 to 0.7 eV too high; no compound was checked."}, "notes": ["One atom of Ru took the place of one of Nb or P in a supercell of 48 atoms that repeats every 9.4 Å, and the atoms were relaxed in the fixed cell. Each of two unlike sites was calculated.", "No site between the atoms was calculated. Each relaxation kept its starting symmetry, so a lower form with less would have been missed. Zero-point motion and the entropy of vibrations are left out."], "caution": "Some of these results are doubtful; see the notes after them.", "structure": {"cell": {"a": 3.34, "c": 11.449}, "sites": [["Nb", "4a", 0, 0, 0], ["P", "4a", 0, 0, 0.4171]], "relaxed_in": "r²SCAN", "starting_structure": "a calculated one from the Materials Project"}, "values": {"replaces": "Nb", "heat_of_solution_from_its_element_eV": -0.08, "chemical_potential_of_the_replaced_atom_for_that_heat_from_its_element_eV": -2.11, "heat_of_solution_at_saturation_eV": 1.14, "change_of_volume_Å3_per_solute_atom": -4.9}, "ground_state": {"method": "r²SCAN", "program": "dft", "energy_above_hull_meV_per_atom": 0, "magnetic_order": "none"}, "notes_on_the_results": {"notes": ["Its heat of solution on Nb is −0.08 eV, counted from hcp Ru (space group P6_3/mmc), so dissolving it gives off heat. That is for the growth of the host that favours the solute most, with a chemical potential, counted from the element at 0 K, of −2.11 eV for Nb, in equilibrium with solid NbP₂ from the Materials Project. It would be 3.61 eV on P, in the growth that favours each. At saturation the heat on Nb is 1.14 eV, with chemical potentials, counted from the elements at 0 K, of −0.57 eV for Ru and −1.46 eV for Nb, in equilibrium with solid RuP₂ from the Materials Project and solid NbRuP from the Materials Project. The higher that is, the less dissolves.", "Relaxing moves the nearest atoms: 6 P by 0.03 Å inwards on average. By the cell's stress and the host's bulk modulus, each atom of Ru would shrink the crystal by 4.9 Å³, or 31% of a mean atom's volume. For the fixed cell's strain, 0.01 eV has been taken off its energy there. The Ru has next to no moment.", "Only the neutral solute was calculated. The host's bands only touch or overlap slightly, so the real crystal may have a gap, and a charged solute may then cost less.", "The remaining notes are on the crystal's structure and ground state.", "The ground state's bands, in r²SCAN, touch or overlap only slightly, and that functional can close a real gap."]}, "run_times": {"this_property": ["Choice of a supercell: 3 s on 16 vCPUs (AMD EPYC).", "r²SCAN single point, 7 runs: from 11 s (4 atoms, 2,304 k-points) to 1.8 min (48 atoms, 192 k-points) on 16 vCPUs (AMD EPYC), summing to 5.7 min.", "r²SCAN relaxation in a fixed cell, 4 runs (48 atoms, 3×3×3 k-mesh): from 25 s (4 steps) to 45 s (5 steps) on 16 vCPUs, summing to 2.3 min.", "Together these used 2.1 vCPU-hours.", "Its runs, timed or not, include those on the perfect crystal, but not any shared ones behind its elements' energies and its competing phases."]}}